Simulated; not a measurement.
{"formula": "C16H14O4S", "space_group": "P-1", "property": "electric field gradients and quadrupole couplings", "method": {"name": "r²SCAN+rVV10", "program": "dft", "known_error": "In our tests on 74 crystals, 83 quadrupole couplings of various elements lay typically 10% from the measured ones, and within 25% four times in five, though small ones can be far off."}, "notes": ["The gradients are for atoms at rest. Vzz is the tensor's principal value of largest size. A coupling is the size of eQVzz/h, for the isotope's tabulated quadrupole moment Q (Stone, IAEA, INDC(NDS)-0833, 2021). A site's number counts its element's sites in the structure's order.", "Our tests had no ²H. Where water or a CH₃, NH₃ or NH₄ group turns, a measured coupling is an average, and can be far smaller.", "The remaining notes are on the crystal's structure and ground state.", "In a crystal of molecules, the gap in r²SCAN+rVV10 was typically 35 to 45% narrower than by G₀W₀ in our tests."], "caution": "Some of these results are doubtful; see the notes after them.", "values": {"sites": {"C1": {"Vzz_1e21_V_per_m2": 0.81, "asymmetry": 0.08}, "C2": {"Vzz_1e21_V_per_m2": 5.36, "asymmetry": 0.17}, "C3": {"Vzz_1e21_V_per_m2": -2.9, "asymmetry": 0.33}, "C4": {"Vzz_1e21_V_per_m2": 2.91, "asymmetry": 0.22}, "C5": {"Vzz_1e21_V_per_m2": 2.7, "asymmetry": 0.15}, "C6": {"Vzz_1e21_V_per_m2": 3.42, "asymmetry": 0.94}, "C7": {"Vzz_1e21_V_per_m2": -2.03, "asymmetry": 0.6}, "C8": {"Vzz_1e21_V_per_m2": 2.09, "asymmetry": 0.36}, "C9": {"Vzz_1e21_V_per_m2": 3.1, "asymmetry": 0.04}, "C10": {"Vzz_1e21_V_per_m2": 3.15, "asymmetry": 0.21}, "C11": {"Vzz_1e21_V_per_m2": 4.21, "asymmetry": 0.06}, "C12": {"Vzz_1e21_V_per_m2": 2.46, "asymmetry": 0.66}, "C13": {"Vzz_1e21_V_per_m2": 2.28, "asymmetry": 0.12}, "C14": {"Vzz_1e21_V_per_m2": -1.07, "asymmetry": 0.71}, "C15": {"Vzz_1e21_V_per_m2": 3.16, "asymmetry": 0.06}, "C16": {"Vzz_1e21_V_per_m2": 2.76, "asymmetry": 0.18}, "H1": {"Vzz_1e21_V_per_m2": 2.74, "asymmetry": 0.09, "isotope": "2H", "quadrupole_coupling_size_MHz": 0.189, "highest_NQR_line_MHz": 0.146}, "H2": {"Vzz_1e21_V_per_m2": 2.81, "asymmetry": 0.03, "isotope": "2H", "quadrupole_coupling_size_MHz": 0.194, "highest_NQR_line_MHz": 0.148}, "H3": {"Vzz_1e21_V_per_m2": 2.8, "asymmetry": 0.03, "isotope": "2H", "quadrupole_coupling_size_MHz": 0.193, "highest_NQR_line_MHz": 0.146}, "H4": {"Vzz_1e21_V_per_m2": 2.81, "asymmetry": 0.03, "isotope": "2H", "quadrupole_coupling_size_MHz": 0.194, "highest_NQR_line_MHz": 0.147}, "H5": {"Vzz_1e21_V_per_m2": 2.72, "asymmetry": 0.1, "isotope": "2H", "quadrupole_coupling_size_MHz": 0.188, "highest_NQR_line_MHz": 0.145}, "H6": {"Vzz_1e21_V_per_m2": 2.88, "asymmetry": 0.06, "isotope": "2H", "quadrupole_coupling_size_MHz": 0.199, "highest_NQR_line_MHz": 0.152}, "H7": {"Vzz_1e21_V_per_m2": 2.99, "asymmetry": 0.06, "isotope": "2H", "quadrupole_coupling_size_MHz": 0.207, "highest_NQR_line_MHz": 0.158}, "H8": {"Vzz_1e21_V_per_m2": 2.89, "asymmetry": 0.07, "isotope": "2H", "quadrupole_coupling_size_MHz": 0.2, "highest_NQR_line_MHz": 0.154}, "H9": {"Vzz_1e21_V_per_m2": 2.84, "asymmetry": 0.05, "isotope": "2H", "quadrupole_coupling_size_MHz": 0.196, "highest_NQR_line_MHz": 0.15}, "H10": {"Vzz_1e21_V_per_m2": 2.93, "asymmetry": 0.05, "isotope": "2H", "quadrupole_coupling_size_MHz": 0.202, "highest_NQR_line_MHz": 0.154}, "H11": {"Vzz_1e21_V_per_m2": 3.41, "asymmetry": 0.16, "isotope": "2H", "quadrupole_coupling_size_MHz": 0.236, "highest_NQR_line_MHz": 0.186}, "H12": {"Vzz_1e21_V_per_m2": 2.83, "asymmetry": 0.07, "isotope": "2H", "quadrupole_coupling_size_MHz": 0.195, "highest_NQR_line_MHz": 0.15}, "H13": {"Vzz_1e21_V_per_m2": 2.63, "asymmetry": 0.01, "isotope": "2H", "quadrupole_coupling_size_MHz": 0.181, "highest_NQR_line_MHz": 0.136}, "H14": {"Vzz_1e21_V_per_m2": 2.8, "asymmetry": 0.05, "isotope": "2H", "quadrupole_coupling_size_MHz": 0.194, "highest_NQR_line_MHz": 0.147}, "O1": {"Vzz_1e21_V_per_m2": 14.9, "asymmetry": 0.36, "Vzz_axis": "at 32° to its shortest bond (to C)", "isotope": "17O", "quadrupole_coupling_size_MHz": 9.23, "highest_NQR_line_MHz": 2.7}, "O2": {"Vzz_1e21_V_per_m2": -14.2, "asymmetry": 0.04, "Vzz_axis": "at 90° to its shortest bond (to C)", "isotope": "17O", "quadrupole_coupling_size_MHz": 8.82, "highest_NQR_line_MHz": 2.64}, "O3": {"Vzz_1e21_V_per_m2": -15.2, "asymmetry": 0.02, "Vzz_axis": "at 89° to its shortest bond (to C)", "isotope": "17O", "quadrupole_coupling_size_MHz": 9.38, "highest_NQR_line_MHz": 2.81}, "O4": {"Vzz_1e21_V_per_m2": 16.7, "asymmetry": 0.92, "Vzz_axis": "at 48° to the line to its nearest atom, an H", "isotope": "17O", "quadrupole_coupling_size_MHz": 10.4, "highest_NQR_line_MHz": 2.77}, "S": {"Vzz_1e21_V_per_m2": 16.3, "asymmetry": 0.52, "isotope": "33S", "quadrupole_coupling_size_MHz": 27.3, "highest_NQR_line_MHz": 14.3}}}, "structure": {"cell": {"a": 7.69, "b": 8.995, "c": 10.356, "alpha": 83.99, "beta": 79.55, "gamma": 90.02}, "sites": [["C", "2i", 0.0181, 0.4409, 0.3321], ["C", "2i", 0.0183, 0.4509, 0.1859], ["C", "2i", 0.2114, 0.1594, 0.9607], ["C", "2i", 0.2183, 0.9127, 0.4615], ["C", "2i", 0.2559, 0.9297, 0.5858], ["C", "2i", 0.2791, 0.5917, 0.832], ["C", "2i", 0.2871, 0.897, 0.9872], ["C", "2i", 0.2893, 0.112, 0.8421], ["C", "2i", 0.3009, 0.8035, 0.3883], ["C", "2i", 0.3322, 0.96, 0.8574], ["C", "2i", 0.3421, 0.7456, 0.0043], ["C", "2i", 0.3803, 0.84, 0.6365], ["C", "2i", 0.4141, 0.7015, 0.8626], ["C", "2i", 0.4288, 0.8522, 0.77], ["C", "2i", 0.4246, 0.7124, 0.4386], ["C", "2i", 0.466, 0.7323, 0.5607], ["H", "2i", 0.0044, 0.4356, 0.8548], ["H", "2i", 0.0397, 0.3264, 0.3713], ["H", "2i", 0.1251, 0.5123, 0.3487], ["H", "2i", 0.1067, 0.5216, 0.6142], ["H", "2i", 0.1411, 0.4107, 0.1328], ["H", "2i", 0.1234, 0.9852, 0.4221], ["H", "2i", 0.168, 0.2707, 0.9777], ["H", "2i", 0.1874, 1.0133, 0.6431], ["H", "2i", 0.2714, 0.7876, 0.2922], ["H", "2i", 0.3163, 0.1865, 0.7518], ["H", "2i", 0.4348, 0.4744, 0.1287], ["H", "2i", 0.4353, 0.3368, 0.4009], ["H", "2i", 0.4298, 0.1181, 0.2471], ["H", "2i", 0.4902, 0.6276, 0.3811], ["O", "2i", 0.118, 0.6475, 0.8428], ["O", "2i", 0.3179, 0.4665, 0.8064], ["O", "2i", 0.3402, 0.661, 0.1049], ["O", "2i", 0.4219, 0.3651, 0.1451], ["S", "2i", 0.1902, 0.0227, 0.0905]], "relaxed_in": "r²SCAN+rVV10", "starting_structure": "a measured one from the Crystallography Open Database"}, "ground_state": {"method": "r²SCAN+rVV10", "program": "dft", "energy_above_hull_meV_per_atom": 212, "magnetic_order": "none"}, "notes_on_the_results": {"notes": ["By Löwdin's projections, O1's p orbital along the axis of Vzz holds 1.28 electrons, and the two across it 1.70 each on average; O3's p orbital along the axis of Vzz holds 1.82 electrons, and the two across it 1.46 each on average; O4's p orbital along the axis of Vzz holds 1.31 electrons, and the two across it 1.80 each on average. These counts move charge from anions to cations, so they compare only between sites with like neighbours, and to about 0.03 electron. In our tests such counts followed large changes of a gradient, but not always those of about 10%.", "Where the asymmetry is near 1, Vzz's sign and axis say little."]}, "run_times": {"this_property": ["r²SCAN+rVV10 single point with electric field gradients (70 atoms, 60 k-points): 21 s on 16 vCPUs (AMD EPYC).", "r²SCAN+rVV10 single point (70 atoms, 60 k-points): 60 s on 16 vCPUs (Intel Xeon).", "Together these used 22 vCPU-minutes."]}}